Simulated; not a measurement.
{"formula": "Na3RhO4", "space_group": "P2/c", "property": "magnetic ground state among collinear orders", "method": {"name": "r²SCAN", "program": "dft", "known_error": "On oxides and halides that come out as metals without a U in our tests, it told rightly whether a magnet has a net moment or is an antiferromagnet in 25 of 44, and gave moments to 32 of 38 that have no magnetic order. Its competing phases and elements may have used any of our builds. Put on one zero, their energies agreed within 0.13 meV per atom in nine of ten, but about one magnetic run in fifty ended in another state."}, "notes": ["The moments are spins alone, and a site's is that within a sphere whose radius is about 0.4 of its atom's shortest bond. That holds only a third to three quarters of a 4d or 5d ion's spin.", "A label such as O1 counts that element's sites, in the structure's order.", "Without a U, r²SCAN can turn an insulating oxide or halide with moments into a metal.", "r²SCAN can give a metal moments that are too large, or that the real one lacks, and can choose the wrong order."], "caution": "Some of these results are doubtful; see the notes after them.", "values": {"magnetic_order": "antiferromagnetic", "kind_of_order_is_decided_in_this_method": false, "net_moment_μB_per_formula_unit": 0.0, "site_moments_μB": {"Rh": [0.84, -0.84], "O1": [0.24, -0.24], "O2": [0.17, -0.17]}, "list_of_orders": [{"order": "the ground state's order (spins opposed in none of the Rh–Rh pairs at 3.15 Å, none at 5.50 Å and all at 5.62 Å)", "energy_meV_per_magnetic_atom": -1.5}, {"order": "parallel spins", "energy_meV_per_magnetic_atom": 0}, {"order": "spins opposed in none of the Rh–Rh pairs at 3.15 Å, all at 5.50 Å and all at 5.62 Å", "energy_meV_per_magnetic_atom": 4.4}, {"order": "spins opposed in none of the Rh–Rh pairs at 3.15 Å, all at 5.50 Å and none at 5.62 Å", "energy_meV_per_magnetic_atom": 4.8}, {"order": "spins opposed in all of the Rh–Rh pairs at 3.15 Å, none at 5.50 Å and all at 5.62 Å", "energy_meV_per_magnetic_atom": 90}]}, "structure": {"cell": {"a": 5.653, "b": 6.425, "c": 5.38, "beta": 109.76}, "sites": [["Na", "2e", 0, 0.1189, 0.25], ["Na", "2e", 0, 0.619, 0.25], ["Na", "2f", 0.5, 0.3809, 0.25], ["Rh", "2f", 0.5, 0.8729, 0.25], ["O", "4g", 0.2765, 0.3324, 0.5381], ["O", "4g", 0.3045, 0.1007, 0.9971]], "relaxed_in": "r²SCAN", "starting_structure": "a calculated one from the Alexandria database"}, "ground_state": {"method": "r²SCAN", "program": "dft", "energy_above_hull_meV_per_atom": 18}, "notes_on_the_results": {"notes": ["By their coarse meshes of k-points, the list's energies can be several meV off.", "The crystal lies 18 meV per atom above another structure of this formula, one from our own calculations in space group C2/m.", "The magnetic order is undecided, since the lowest states are too close to rank with confidence. One of them has a net moment of 2.0 μB per formula unit, and the values are for another. Spins are parallel out to 5.50 Å, and opposed in all of the Rh–Rh pairs at 5.62 Å and in all at 5.65 Å. The spins form alternating (100) layers, 5.3 Å apart.", "This is the lowest state found from 14 collinear starts. The list's distances and energies, per Rh, are from rougher runs with fewer k-points, on the structure relaxed from parallel spins. With the full k-points, and relaxed only where that promised a gain, this state lies 1.4 meV per Rh below parallel spins. Relaxing this order promised next to no gain, so its structure is the one to which the parallel start relaxed. The list leaves out further states, from +29 up.", "The ground state leaves out spin–orbit coupling, which is strong on Rh, and can change or remove the moments, and with them the order and any gap."]}}